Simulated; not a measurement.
{"formula": "URuSi", "space_group": "Pnma", "property": "phonon-limited electrical resistivity", "method": {"name": "An attempt at harmonic phonons and their coupling to each spin's electrons by linear response in PBEsol, without spin–orbit coupling", "program": "dft", "known_error": "It leaves out magnons and disorder of the spins, and in our tests it gave 0.24 to 0.79 times the measured resistivities of seven magnets that are ordered at 300 K, and Fe's current a polarisation of 21%, against 77% measured in a film (arXiv:2412.20531), but no crystal in those tests has f electrons among its bands."}, "notes": ["It's in PBEsol since we don't run r²SCAN's linear response on magnets.", "The remaining notes are on the crystal's structure and ground state.", "A partly filled 5f shell has several states in r²SCAN, and a calculation can end in one that is up to 0.1 eV per atom above the lowest, with another gap and another ranking of the magnetic orders. In our tests, r²SCAN's volumes for metals with moments on uranium ran from 4% too small to 7% too large.", "DFT can miss strong correlation in the 5f bands of uranium, so the real states at the Fermi level may be quite different.", "r²SCAN can give a metal moments that are too large, or that the real one lacks, and can choose the wrong order."], "caution": "The crystal's structure or ground state is in some doubt; see the notes after the results.", "values": {"resistivity_300K_microohm_cm": null}, "structure": {"cell": {"a": 7.532, "b": 4.202, "c": 6.514}, "sites": [["U", "4c", 0.0035, 0.25, 0.1531], ["Ru", "4c", 0.3729, 0.25, 0.9254], ["Si", "4c", 0.1946, 0.25, 0.6107]], "relaxed_in": "r²SCAN", "starting_structure": "a calculated one from the Materials Project"}, "ground_state": {"method": "r²SCAN", "program": "dft", "energy_above_hull_meV_per_atom": 28, "magnetic_order": "antiferromagnetic"}, "notes_on_the_results": {"notes": ["No value is given. PBEsol loses its moments, so the response would be of another state than the ground state's. Either state may be the real one. PBEsol treats the f electrons of U as ordinary band electrons, which is wrong where they are nearly localised.", "The remaining notes are on the crystal's structure and ground state.", "Learned potentials relaxed some other structures of this formula and put them higher, and DFT didn't calculate them, so one may still be lower.", "The ground state's moments on uranium are the spins alone, without the orbital moments that spin–orbit coupling brings. The real moments on uranium, and their order, may be quite different, and in many such metals they vanish.", "Spin–orbit coupling takes the ground state's density of states at the Fermi level from 0.39 to 0.50 per eV per atom."]}, "run_times": {"this_property": ["PBEsol single point (24 atoms, 24 k-points, spin-polarised): 19 s on 4 vCPUs (AMD EPYC).", "PBEsol single point, 2 runs (24 atoms, 224 k-points): 15 s and 49 s (spin-polarised) on 16 vCPUs (Intel Xeon).", "PBEsol relaxation, 2 runs (24 atoms): 97 s (108 k-points, 5 steps) and 6.0 min (90 k-points, spin-polarised, 16 steps) on 16 vCPUs.", "Together these used 2.3 vCPU-hours."]}}